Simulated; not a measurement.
{"formula": "FeAgZn2", "space_group": "P4/mmm", "property": "magnetic ground state among collinear orders", "method": {"name": "r²SCAN", "program": "dft", "known_error": "On metals of V to Ni other than oxides and halides in our tests, it told rightly whether a magnet has a net moment or is an antiferromagnet in 82 of 96, made strong magnets' net moments 14% too large on average, and gave moments to 13 of 22 that have no magnetic order. Its competing phases and elements may have used any of our builds. Put on one zero, their energies agreed within 0.13 meV per atom in nine of ten, but about one magnetic run in fifty ended in another state."}, "notes": ["The moments are spins alone, and a site's is that within a sphere whose radius is about 0.4 of its atom's shortest bond.", "r²SCAN puts the magnetic metals Cr, Fe and Co too low in energy beside many of their compounds, so one that has been made can seem unstable, most of all where that element is among its competing phases.", "Plain r²SCAN's moments in the antiferromagnetic metals that we tested were about right where the measured ones are large, but 1 to 2 μB too high where those are about 2 μB or less. Plain r²SCAN also gives moments, small or large, to many metals that have no magnetic order."], "caution": "Some of these results are doubtful; see the notes after them.", "values": {"magnetic_order": "antiferromagnetic", "kind_of_order_is_decided_in_this_method": true, "net_moment_μB_per_formula_unit": 0.0, "site_moments_μB": {"Fe": [2.81, -2.81], "Zn": [0.05, -0.05]}, "list_of_orders": [{"order": "the ground state's order (spins opposed in none of the Fe–Fe pairs at 2.72 Å, none at 3.85 Å and all at 7.61 Å)", "energy_meV_per_magnetic_atom": -2.1}, {"order": "parallel spins", "energy_meV_per_magnetic_atom": 0}, {"order": "spins opposed in none of the Fe–Fe pairs at 2.72 Å, none at 3.85 Å and half at 7.61 Å", "energy_meV_per_magnetic_atom": 0.3}, {"order": "spins opposed in 1/4 of the Fe–Fe pairs at 2.72 Å, half at 3.85 Å and none at 7.61 Å", "energy_meV_per_magnetic_atom": 83}, {"order": "spins opposed in all of the Fe–Fe pairs at 2.72 Å, none at 3.85 Å and none at 7.61 Å", "energy_meV_per_magnetic_atom": 230}]}, "structure": {"cell": {"a": 2.707, "c": 7.708}, "sites": [["Fe", "1a", 0, 0, 0], ["Ag", "1b", 0, 0, 0.5], ["Zn", "2h", 0.5, 0.5, 0.232]], "relaxed_in": "r²SCAN", "starting_structure": "a calculated one from the Alexandria database"}, "ground_state": {"method": "r²SCAN", "program": "dft", "energy_above_hull_meV_per_atom": 52}, "notes_on_the_results": {"notes": ["By their coarse meshes of k-points, the list's energies can be several meV off.", "Spins are parallel out to 7.66 Å, and opposed in all of the Fe–Fe pairs at 7.71 Å and in none at 8.12 Å. The spins form alternating (001) layers, 7.7 Å apart.", "This is the lowest state found from 11 collinear starts. The list's distances and energies, per Fe, are from rougher runs with fewer k-points, on the structure relaxed from parallel spins. With the two compared states relaxed and with the full k-points, this state lies 7.7 meV per Fe below parallel spins. The list leaves out further states, from +121 up."]}}